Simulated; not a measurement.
{"formula": "K3PaU2As6", "space_group": "C2/m", "property": "effective masses", "method": {"name": "r²SCAN+rVV10 without spin–orbit coupling or phonons, as the bare bands' conductivity masses, averaged over each edge's carriers at 300 K", "program": "The DFT code and BoltzTraP2 26.3.1"}, "notes": ["A carrier's mass is the harmonic mean over directions.", "The distance to the next band is the least at one k-point, among the states within 0.1 eV of the edge.", "The moments are held in their order, which a real crystal may have lost at 300 K. Another order, even of nearly the same energy, can halve or double a heavy mass.", "Values are capped at 50 mₑ. A heavier mass is only rough, and the interpolation's noise can make it far too light.", "In reality an actinide's 5f bands are much changed by spin–orbit coupling and by correlation, which are left out, so the figures for any edge that is made of them are only a rough guide.", "Coordinates of k are in the reciprocal axes of the conventional cell.", "The remaining notes are on the crystal's structure and ground state.", "Few compounds of Pa have been made, so a missing competing phase is likelier than usual.", "A partly filled 5f shell has several states in r²SCAN, and a calculation can end in one that is up to 0.1 eV per atom above the lowest, with another gap and another ranking of the magnetic orders.", "The ground state's moments on uranium are the spins alone, without the orbital moments that spin–orbit coupling brings. The real moments on uranium, and their order, may be quite different, or they may vanish.", "r²SCAN+rVV10 can choose the wrong magnetic order, or give one to a crystal that really has none."], "caution": "Some of these results are doubtful; see the notes after them.", "values": {"electron_mass_mₑ": 16, "electron_masses_by_direction_mₑ": {"along a": 11, "along b": 12, "normal to the ab plane": "over 50"}, "electron_density_of_states_mass_mₑ": 17, "effective_density_of_conduction_states_at_300_K_per_cm3": 1.8e+21, "conduction_bottom_at": "zone-boundary point k = (0, 1, 0.5)", "distance_to_the_next_conduction_band_of_its_spin_eV": 0.0, "hole_mass_mₑ": 2.3, "hole_masses_by_direction_mₑ": {"along a": 1.6, "along b": 1.7, "normal to the ab plane": 22}, "hole_density_of_states_mass_mₑ": 6.3, "effective_density_of_valence_states_at_300_K_per_cm3": 4e+20, "valence_top_at": "zone-boundary point k = (0, 1, 0)", "distance_to_the_next_valence_band_of_its_spin_eV": 0.13}, "structure": {"cell": {"a": 7.357, "b": 12.743, "c": 7.897, "beta": 108.09}, "sites": [["K", "2a", 0, 0, 0], ["K", "4g", 0, 0.3334, 0], ["Pa", "2d", 0, 0.5, 0.5], ["U", "4h", 0, 0.1666, 0.5], ["As", "4i", 0.2283, 0, 0.6896], ["As", "8j", 0.2306, 0.3325, 0.6895]], "relaxed_in": "r²SCAN+rVV10", "starting_structure": "a calculated one from the Alexandria database"}, "ground_state": {"method": "r²SCAN+rVV10", "program": "dft", "energy_above_hull_meV_per_atom": 26, "magnetic_order": "antiferromagnetic"}, "notes_on_the_results": {"notes": ["Electrons, whose edge lies at the zone-boundary point k = (0, 1, 0.5): 11.3 mₑ along a, 11.5 along b and 150 normal to the ab plane, with a harmonic mean of 16.4. Their density-of-states mass, with all bands and valleys, is 17.2 mₑ. At the edge's own wavevector, the next band of its spin lies 0.09 eV higher. Among the states within 0.1 eV of the edge, that vertical distance falls to zero.", "HSE06 puts the conduction bottom at zone-boundary point k = (0, 0, 0.5), so the electrons' masses may differ from these.", "The remaining notes are on the crystal's structure and ground state.", "At its size, the gap in r²SCAN+rVV10 is typically 20 to 40% too narrow, by our tests, and can be under half the real one."], "on_the_method": {"known_error": "We have no test on magnets or on bands as narrow as its electrons', whose masses depend strongly on the functional, and whose real carriers often hop as small polarons."}}, "run_times": {"this_property": ["r²SCAN+rVV10 single point with band energies, 5 runs (12 atoms, 108 k-points, spin-polarised): from 59 s to 2.4 min (both of those: bands at 320 k-points) on 16 vCPUs, summing to 8.2 min.", "BoltzTraP2, band interpolation and Boltzmann transport (12 atoms, 18 bands, 576 irreducible k-points): 13 s on 4 vCPUs (AMD EPYC).", "Together these used 2.2 vCPU-hours."]}}